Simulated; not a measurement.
{"material": "amorphous SiO₂/largely crystalline HfO₂ with an oxide layer of 75% Ba and 25% Y", "family": "dipole layers between amorphous silica and largely crystalline hafnia", "design": {"dopant": "Ba", "codopant": "Y", "share": 25}, "added_cations_1e14_per_cm2": {"Ba": 5.44, "Y": 1.81}, "method": "Learned potentials made this structure. NEP89 quenched the two films, and PET-MAD relaxed them, and then, with every mass set to 25 u, melted the middle of the stack at 5000 K, held it at 3200 K for 4.5 ps, cooled it to 1400 K in 9 ps and then to 100 K, and relaxed it. r²SCAN at 500 eV (PAW, Γ point, dipole correction) then relaxed it for up to 12 steps, towards 0.12 eV/Å. Atoms tagged 0 stayed where the potentials put them, and those tagged 2 moved as one body. The undoped stacks' and crystalline oxides' values were calculated beforehand in the DFT code, with the same PAW files. A threshold shift is the vacuum step of a blank, which is the same stack with a layer of HfO₂, less this stack's.", "check_against_measurements": "This method missed its check: for six elements, differences between mean shifts were 0.32 V off, where 0.25 was allowed and predicting no change gives 0.44. That supports a large change's direction, and not its size. The other quantities are unchecked. No measured shift was compared for Ba. Measured with Y alone, in other stacks: −0.14 V for 0.1 nm of its oxide, and −0.22 V for 0.7 nm (Zheng et al., IEEE Transactions on Electron Devices, 2022).", "limits": "There is no silicon channel, gate metal or fixed charge, and the layer was put at the interface by hand. The potentials have no explicit long-range electrostatics. PET-MAD's energies favour large dipoles more than r²SCAN's do, so it probably exaggerates differences between layers. The slab's free faces can set its gap. The melt's height is fixed by an assumed volume for each oxide, which the added thickness mostly repeats.", "note": "This is one small glass. Its step scatters from glass to glass by 0.6 to 1.2 V, depending on the layer, so only the mean of many is a prediction. A state's shares are as the DFT code divides it among the atoms, and another division would give other shares.", "zero_of_the_shifts": "The blank only adds HfO₂ to HfO₂, which should shift nothing, yet its vacuum step lies 0.26 ± 0.05 V from that of the stack with no layer, for an unknown cause. So the zero of these shifts is unsure by about that much, and those from the blank were mostly more negative than the measured ones.", "threshold_shift_of_all_cells_V": {"mean": -1.22, "standard_error": 0.086, "cells": 128, "mean_from_the_stack_with_no_layer": -0.955}, "r2SCAN": {"vacuum_step_hafnia_less_silica_eV": -0.469, "slab_gap_eV": 4.027, "highest_filled_state_shares": {"O": 0.89, "Si": 0.0, "Hf": 0.0, "Ba": 0.1, "Y": 0.0}, "lowest_empty_state_shares": {"O": 0.59, "Si": 0.13, "Hf": 0.18, "Ba": 0.09, "Y": 0.03}, "threshold_shift_V": -0.547, "largest_force_left_eV_per_angstrom": 0.116, "dopants": {"Ba": {"effective_coordination_number": 5.6, "oxygen_bond_angstrom": 2.739, "share_of_its_oxygens_on_Si": 0.67, "share_of_its_oxygens_on_Hf": 0.41}, "Y": {"effective_coordination_number": 5.31, "oxygen_bond_angstrom": 2.251, "share_of_its_oxygens_on_Si": 0.2, "share_of_its_oxygens_on_Hf": 0.9}}, "Si_O_Si_bridges": 42, "oxygens_on_one_Si": 12, "O_O_bonds": 0}, "structure_from_the_learned_potentials": {"cell_angstrom": [10.5, 10.5, 30.0], "elements": "O Si O O O Si Si Si Si O O Si O O O O Si O O O O O O Si O Si O O O O O Si O O O O Si O O Si O O Si O Si Si O O O Si Si Si Si O Si Si O Si O O O Si Si O O O O O O O O O O Hf O O O Hf Hf Hf O O O Hf O O O O Hf Hf Hf Hf O Hf Hf O O O O O Hf Hf O O O Hf Hf Hf O O O O O O O Hf O O O O O O O Hf O O Hf Hf Hf O O Hf O O O O Hf O O O O O O Hf O O O O Ba O O Y O Ba Ba O Ba Ba Y O Ba", "tags": "10011101111111000001100011010111011110101011100001010001110100000111000122221112212121111111212211222121222122221112111221121212211122112211221211111111111111111", "positions_angstrom": [[5.786, 2.418, 12.836], [4.524, 10.298, 6.003], [1.972, 4.996, 6.549], [3.092, 10.377, 9.973], [1.984, 4.097, 10.825], [2.318, 2.348, 14.044], [3.104, 3.962, 7.119], [9.812, 6.254, 12.232], [4.956, 8.972, 11.367], [1.161, 8.636, 10.113], [8.35, 6.576, 12.926], [2.159, 9.502, 11.04], [3.014, 3.617, 14.733], [7.658, 2.764, 10.353], [4.598, 0.019, 7.641], [3.506, 0.895, 5.339], [0.924, 6.164, 7.014], [7.426, 4.479, 6.396], [9.435, 8.549, 8.713], [10.099, 4.697, 11.884], [5.15, 0.003, 11.917], [1.912, 10.171, 6.944], [0.801, 6.593, 8.583], [9.848, 1.529, 6.347], [0.414, 6.891, 13.192], [7.2, 5.976, 13.967], [3.828, 8.836, 5.778], [8.634, 1.319, 12.405], [4.62, 3.964, 6.452], [3.304, 1.488, 13.022], [4.36, 5.304, 10.918], [0.038, 7.663, 9.53], [3.237, 8.404, 8.297], [0.014, 9.58, 15.493], [6.389, 7.215, 14.67], [5.976, 5.362, 13.015], [4.643, 1.671, 12.089], [7.57, 10.186, 7.596], [7.854, 4.932, 14.951], [2.565, 8.672, 6.823], [1.326, 10.079, 12.246], [9.697, 3.078, 6.754], [9.086, 9.405, 16.191], [5.736, 7.573, 11.749], [5.771, 5.929, 11.509], [2.15, 1.126, 6.222], [9.974, 0.565, 7.66], [9.91, 5.659, 6.63], [6.497, 2.114, 6.983], [3.514, 4.052, 10.185], [7.138, 0.727, 6.412], [8.822, 1.728, 10.885], [8.919, 4.444, 7.102], [8.658, 4.427, 8.72], [4.135, 9.626, 8.925], [7.356, 4.178, 9.633], [5.353, 9.06, 9.785], [0.644, 3.478, 11.579], [6.092, 4.233, 8.598], [3.389, 8.548, 11.724], [2.488, 2.455, 7.118], [8.942, 10.105, 8.478], [6.124, 3.7, 7.055], [1.508, 7.546, 6.34], [8.492, 1.073, 5.568], [7.021, 5.423, 10.618], [8.778, 0.324, 9.958], [9.726, 7.042, 10.787], [3.309, 4.565, 8.584], [6.03, 0.002, 5.467], [0.724, 1.404, 5.49], [4.167, 2.617, 10.696], [3.655, 2.773, 22.843], [5.405, 3.89, 23.124], [0.158, 5.3, 22.642], [5.399, 5.26, 24.593], [5.494, 6.538, 20.509], [6.904, 0.044, 20.426], [7.222, 5.474, 20.571], [7.158, 1.306, 24.233], [7.156, 0.05, 22.652], [7.236, 4.376, 18.854], [1.904, 0.01, 24.605], [5.731, 2.89, 19.213], [7.153, 8.024, 22.834], [5.53, 9.203, 21.005], [1.778, 9.245, 21.035], [9.043, 10.327, 17.519], [1.978, 8.137, 19.395], [5.172, 8.093, 19.248], [0.114, 5.665, 20.463], [1.822, 2.86, 19.436], [3.644, 5.3, 22.642], [8.991, 3.146, 18.842], [8.909, 3.888, 23.127], [8.902, 5.263, 24.594], [5.235, 0.992, 19.588], [5.488, 4.062, 20.982], [8.911, 0.011, 24.604], [5.406, 0.011, 24.607], [5.403, 9.141, 23.134], [3.626, 5.402, 20.53], [3.652, 0.049, 22.65], [3.679, 3.874, 19.133], [0.158, 2.773, 22.845], [3.649, 6.552, 24.228], [1.906, 3.891, 23.13], [0.495, 0.253, 20.602], [0.157, 0.051, 22.646], [0.152, 8.025, 22.837], [5.409, 2.453, 24.653], [1.898, 7.704, 24.657], [8.974, 4.252, 20.921], [2.334, 6.616, 15.594], [7.589, 1.891, 19.675], [3.657, 1.304, 24.233], [1.868, 6.647, 20.809], [7.026, 9.164, 18.894], [8.696, 7.941, 16.878], [1.908, 2.453, 24.661], [5.403, 7.701, 24.656], [0.239, 7.115, 18.827], [0.269, 4.36, 18.906], [7.15, 6.554, 24.223], [7.854, 9.718, 15.19], [7.148, 5.299, 22.638], [6.41, 8.478, 16.143], [8.904, 9.141, 23.13], [0.158, 1.302, 24.234], [10.428, 1.768, 19.285], [1.674, 1.291, 15.092], [9.151, 8.564, 18.935], [7.16, 2.774, 22.84], [8.899, 7.703, 24.654], [3.586, 9.249, 18.697], [1.85, 4.216, 21.002], [1.901, 9.141, 23.131], [3.651, 8.024, 22.843], [5.8, 7.236, 17.537], [3.504, 6.722, 18.964], [1.902, 5.261, 24.604], [8.907, 2.454, 24.66], [8.952, 9.745, 20.692], [0.152, 6.555, 24.227], [4.924, 9.736, 16.059], [9.4, 2.755, 16.964], [2.285, 1.703, 17.835], [2.003, 1.488, 20.762], [2.464, 9.267, 14.515], [0.528, 9.605, 18.867], [10.322, 2.415, 10.679], [0.37, 1.093, 16.939], [1.135, 2.973, 13.034], [7.388, 2.358, 14.635], [2.746, 5.721, 13.316], [8.674, 6.845, 20.186], [10.487, 5.902, 16.191], [4.168, 5.159, 16.68], [4.192, 0.657, 17.614], [5.376, 2.522, 17.322], [9.364, 9.457, 12.746]]}, "structure_after_r2SCAN": {"cell_angstrom": [10.5, 10.5, 30.0], "elements": "O Si O O O Si Si Si Si O O Si O O O O Si O O O O O O Si O Si O O O O O Si O O O O Si O O Si O O Si O Si Si O O O Si Si Si Si O Si Si O Si O O O Si Si O O O O O O O O O O Hf O O O Hf Hf Hf O O O Hf O O O O Hf Hf Hf Hf O Hf Hf O O O O O Hf Hf O O O Hf Hf Hf O O O O O O O Hf O O O O O O O Hf O O Hf Hf Hf O O Hf O O O O Hf O O O O O O Hf O O O O Ba O O Y O Ba Ba O Ba Ba Y O Ba", "tags": "10011101111111000001100011010111011110101011100001010001110100000111000122221112212121111111212211222121222122221112111221121212211122112211221211111111111111111", "positions_angstrom": [[6.008, 2.46, 12.704], [4.524, 10.298, 6.003], [1.972, 4.996, 6.549], [3.083, 10.394, 9.921], [2.049, 4.069, 10.816], [2.477, 2.533, 13.922], [3.104, 3.962, 7.119], [9.781, 6.197, 12.234], [5.051, 9.003, 11.309], [1.132, 8.615, 10.209], [8.31, 6.373, 12.91], [2.226, 9.509, 11.015], [3.081, 3.911, 14.455], [7.676, 2.701, 10.275], [4.598, 0.019, 7.641], [3.506, 0.895, 5.339], [0.924, 6.164, 7.014], [7.426, 4.479, 6.396], [9.435, 8.549, 8.713], [10.173, 4.668, 11.877], [5.203, 0.023, 11.891], [1.912, 10.171, 6.944], [0.801, 6.593, 8.583], [9.848, 1.529, 6.347], [0.322, 6.886, 13.226], [7.064, 6.108, 13.948], [3.828, 8.836, 5.778], [8.76, 1.371, 12.376], [4.62, 3.964, 6.452], [3.491, 1.644, 12.965], [4.375, 5.353, 10.839], [0.025, 7.651, 9.546], [3.237, 8.404, 8.297], [0.421, 9.616, 15.298], [6.507, 7.57, 14.449], [5.803, 5.535, 13.019], [4.812, 1.746, 12.018], [7.57, 10.186, 7.596], [7.331, 5.085, 15.107], [2.565, 8.672, 6.823], [1.528, 10.166, 12.251], [9.697, 3.078, 6.754], [9.479, 9.694, 15.958], [5.848, 7.606, 11.604], [5.776, 5.958, 11.458], [2.15, 1.126, 6.222], [9.974, 0.565, 7.66], [9.91, 5.659, 6.63], [6.497, 2.114, 6.983], [3.564, 4.056, 10.159], [7.138, 0.727, 6.412], [8.875, 1.734, 10.846], [8.919, 4.444, 7.102], [8.658, 4.427, 8.72], [4.135, 9.626, 8.925], [7.36, 4.138, 9.627], [5.407, 9.13, 9.727], [0.695, 3.441, 11.532], [6.092, 4.233, 8.598], [3.48, 8.536, 11.612], [2.488, 2.455, 7.118], [8.942, 10.105, 8.478], [6.124, 3.7, 7.055], [1.508, 7.546, 6.34], [8.492, 1.073, 5.568], [7.035, 5.335, 10.668], [8.816, 0.305, 9.96], [9.714, 6.995, 10.787], [3.309, 4.565, 8.584], [6.03, 0.002, 5.467], [0.724, 1.404, 5.49], [4.292, 2.652, 10.623], [4.101, 3.329, 22.588], [5.851, 4.446, 22.87], [0.604, 5.856, 22.388], [5.844, 5.817, 24.338], [5.933, 7.073, 20.263], [7.333, 0.576, 20.194], [7.644, 5.992, 20.319], [7.604, 1.863, 23.979], [7.602, 0.606, 22.397], [7.647, 4.889, 18.602], [2.35, 0.567, 24.351], [6.145, 3.4, 18.958], [7.598, 8.58, 22.58], [5.938, 9.758, 20.759], [2.217, 9.794, 20.774], [9.416, 10.724, 17.205], [2.402, 8.678, 19.15], [5.59, 8.631, 19.022], [0.552, 6.202, 20.22], [2.237, 3.409, 19.197], [4.089, 5.857, 22.388], [9.399, 3.679, 18.599], [9.354, 4.445, 22.872], [9.348, 5.82, 24.34], [5.66, 1.509, 19.323], [5.934, 4.587, 20.721], [9.356, 0.567, 24.349], [5.851, 0.568, 24.352], [5.848, 9.698, 22.88], [4.062, 5.94, 20.272], [4.098, 0.605, 22.396], [4.118, 4.406, 18.879], [0.603, 3.33, 22.59], [4.094, 7.108, 23.973], [2.352, 4.447, 22.876], [0.938, 0.795, 20.366], [0.603, 0.607, 22.392], [0.597, 8.581, 22.583], [5.855, 3.01, 24.399], [2.344, 8.26, 24.403], [9.409, 4.79, 20.67], [2.778, 7.048, 15.31], [8.01, 2.408, 19.429], [4.102, 1.86, 23.979], [2.296, 7.194, 20.562], [7.462, 9.666, 18.708], [8.968, 8.314, 16.725], [2.354, 3.01, 24.406], [5.849, 8.257, 24.401], [0.665, 7.661, 18.591], [0.689, 4.899, 18.643], [7.596, 7.11, 23.968], [8.274, 10.011, 14.916], [7.594, 5.856, 22.384], [6.781, 8.872, 15.882], [9.349, 9.698, 22.876], [0.603, 1.859, 23.98], [10.827, 2.308, 19.084], [2.021, 1.496, 15.07], [9.545, 9.071, 18.735], [7.605, 3.331, 22.585], [9.344, 8.26, 24.4], [3.997, 9.774, 18.419], [2.284, 4.773, 20.747], [2.347, 9.698, 22.876], [4.097, 8.581, 22.589], [6.194, 7.729, 17.333], [3.929, 7.262, 18.734], [2.348, 5.818, 24.35], [9.352, 3.01, 24.406], [9.394, 10.279, 20.453], [0.597, 7.112, 23.973], [5.412, 10.258, 15.844], [9.783, 3.184, 16.751], [2.685, 2.232, 17.635], [2.422, 2.047, 20.53], [2.934, 9.588, 14.452], [0.954, 10.173, 18.592], [10.36, 2.437, 10.573], [0.734, 1.495, 16.857], [1.165, 2.859, 12.954], [7.537, 2.477, 14.637], [2.755, 5.983, 13.065], [9.105, 7.365, 19.959], [11.004, 6.455, 16.062], [4.726, 5.546, 16.338], [4.566, 1.174, 17.365], [5.776, 3.007, 17.062], [9.615, 9.518, 12.642]]}, "run_times": ["melt and quench of 2 cells with the learned potential PET-MAD, 64 runs (161 atoms): 1,936 to 6,638 s each on 4 vCPUs (AMD EPYC, Intel Xeon).", "r²SCAN relaxation, 128 runs (161 atoms): 107 to 960 s each on 16 vCPUs (AMD EPYC, Intel Xeon).", "HSE06 single point, 4 runs (161 atoms): 423 to 945 s each on 16 vCPUs (AMD EPYC, Intel Xeon)."]}